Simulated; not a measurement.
{"subject": "A step of wet etching: the Si–N bond of Si(NH₂)₃–NHSi(CH₃)₃, attacked in water by OH⁻, with 3 further water molecules", "context": "The cluster is a free molecule that stands for one site of SiCN, with no lattice to hold it. The etchant is met in TMAH, KOH and ammonia baths. Clusters and etchants are crossed systematically, so this needn't be a workable etch, and one step's rate isn't a film's etch rate.", "cluster_smiles": "C[Si](C)(C)[NH:2][Si:1](N)(N)N", "etchant_smiles": "[OH-:3]", "numbered_atoms": "1 is the centre, 2 leaves it, and 3 or an atom like it attacks. Protons on N, O, S and halogens are free to move, so the names are of the starting forms.", "total_charge": -1, "method": {"search": "A learned potential (OrbMol-v2), with a correction for the solvent that we fitted to DFT, searched at random for the complexes, intermediates and saddles, with protons passing directly or by way of the other molecules. It kept only paths on which the named etchant breaks the named bond, though a water may bind the centre too, and which leave the cluster's other bonds whole. So an attack by another of the molecules, on another bond or on a capping group may be faster. Most of that search ran on a quicker network that we taught to copy the potential, which then refined the lowest. All structures are closed shells, so no path by way of radicals, or of the solid's own electrons and holes, was searched.", "structures_and_vibrations": "B3LYP-D4 in PySCF, in a C-PCM continuum of water with SMD's radii (but at least 2 Å for metals), then converged the lowest candidates, followed each saddle downhill to both its ends by relaxations in short steps, and gave the vibrations, by differences of its forces. Its basis is def2-SVP on H to F, and def2-TZVP on heavier atoms without the main groups' f functions, with diffuse functions on N, chalcogens and halogens. Every structure, vibration and energy here is from DFT or beyond. ", "energies": "Final energies are single points by PySCF, in the def2-TZVPD basis with density fitting, in SMD's continuum of water at 25 °C, with SMD18's radii for Br and I and at least 2 Å for each metal. Elements past Kr have def2's scalar-relativistic core potentials, and there is no other relativity, no spin–orbit coupling and no counterpoise correction. The second continuum is C-PCM, with 1.2 times the van der Waals radii (1.32 Å for H, and at least 2.4 Å for metals) and no surface tensions. The values in a vacuum are on the same structures. There most ions with two or more negative charges don't bind their last electrons, which only the basis holds in. CCSD(T) is a composite estimate of its basis limit in a vacuum, with ωB97M-V's solvation energy added: Hartree–Fock in quadruple zeta, MP2's correlation extrapolated from triple and quadruple zeta (both by PySCF), and Psi4's DLPNO-CCSD(T) less its local MP2 in triple zeta, with its normal cut-offs, but for a tight one on pairs and looser ones on triples. The bases are jun-cc-pV(n+d)Z for H, B to F and Al to Cl, cc-pwCVnZ for the d block, and aug-cc-pwCVnZ less its highest diffuse shell for the heavier p block, with core potentials from Cu on. The d block's outer cores and the heavier p block's d shells are correlated, and other cores are frozen. On 14 small reactions of ours, the local approximation was 0.014 eV (0.6% of their mean size) from canonical CCSD(T) on average, and at most 0.04 eV (3%), and bound every complex a little too weakly.", "charges_and_bond_orders": "Charges, Wiberg's bond orders (both in intrinsic atomic orbitals) and frontier levels are ωB97M-V's in SMD. Atoms are numbered by their lines in that point's own structure, and angles are in degrees.", "free_energies": "A free energy adds to each method's energy the zero-point and thermal terms of a rigid rotor and harmonic oscillator, with Grimme's free-rotor entropy for soft modes, at 1 mol/L. Each state is the lowest arrangement that was found for it, with no symmetry number or entropy of conformers, so values are for one bond. Changes of conformer and of hydrogen bonds, the moves of protons away from an intermediate's centre or within the reactants' and products' complexes, and a metal's uptake of water are all taken to be fast.", "barriers_and_rates": "The barrier is the largest rise in free energy along the path, from the separate reactants, their complex, or any intermediate that is reached before that rise's top. B3LYP-D4, with estimated thermal terms, judges which minima off the path are so reached. But where such a minimum seemed deep enough to raise the barrier, and its way in lay within about 30 kJ/mol of that top, ωB97M-V at 25 °C settles it for all methods. Every method's barrier is along the path that is lowest by ωB97M-V, which needn't be its own lowest. Rates are Eyring's, with no tunnelling or recrossing. The continuum is that of pure water at 25 °C at every temperature, which is a rough stand-in for a hot or concentrated bath, and its own entropy is counted in the energy. Bringing molecules together costs a gas's entropy here, so a barrier from the separate reactants probably grows too fast with temperature, by roughly 15 kJ/mol in 100 K, and these rates give no reliable activation energy."}, "known_errors": "These calculations missed their check against measurements, in every method. On 31 measured rates of molecules in water, ωB97M-V's barriers are 13 kJ/mol (17%) off on average, which is over a hundredfold in rate. It orders 49 of 53 clearly different pairs of molecules' rates rightly, but its differences are about as far off as the measured ones are large. Against 19 etch rates of Si, Ge and their compounds, each taken as one site's barrier, it's 27 kJ/mol (30%) off, and orders only 16 of 21 clear pairs rightly, so it doesn't predict selectivities. Its 22 activation energies are 30 kJ/mol (51%) too low on average. No molecule tested an oxidation, fluoride's attack on Si, or any bond of Si or Ge but Si–O, and nothing tested HfO₂, ZrO₂, a low-k film or any III–V compound but AlN. For Si–N bonds, ωB97M-V's barriers are 38 kJ/mol (40%) too low on average against six etch rates of silicon nitride, and they wrongly make it faster than silica in dilute HF. Water's own path also runs in such a bath, so a barrier above water's doesn't mean that this etchant slows the step. In our own tests, three new searches in place of the one, with an earlier and less thorough way of following them up, moved 102 barriers by 4 kJ/mol (6%) on average, 13 of them by over 10, and by at most 26. Converging and vibrating the structures again in a triple-zeta basis on every atom moved 21 smaller cases' barriers by 1.2 kJ/mol (1.4%) on average, and by at most 4. The forces leave out the grid's response. Adding it, on a finer grid, moved 34 structures' free energies by 0.3 kJ/mol on average (0.4% of a typical barrier), and by at most 3.", "separate_reactants": {"about": "The zero of every level is the cluster alone at 1 mol/L, and the etchant together with its waters at 1 mol/L, each in the continuum.", "cluster": {"centre": "Si6", "centre's_charge": 1.73, "centre's_neighbours": [{"atoms": "Si6–N5", "group": "NH(Si), which leaves", "length_ang": 1.723, "bond_order": 0.77, "charge": -1.18, "hydrogen_bonds_accepted": 0}, {"atoms": "Si6–N7", "group": "NH₂", "length_ang": 1.727, "bond_order": 0.8, "charge": -1.05, "hydrogen_bonds_accepted": 0, "angle_from_the_leaving_atom": 104}, {"atoms": "Si6–N8", "group": "NH₂", "length_ang": 1.724, "bond_order": 0.79, "charge": -1.05, "hydrogen_bonds_accepted": 0, "angle_from_the_leaving_atom": 105}, {"atoms": "Si6–N9", "group": "NH₂", "length_ang": 1.725, "bond_order": 0.8, "charge": -1.06, "hydrogen_bonds_accepted": 0, "angle_from_the_leaving_atom": 121}], "highest_filled_eV": -9.007, "lowest_empty_eV": 0.826}, "etchant_with_its_waters": {"molecules": "OH⁻ + 3 H₂O", "highest_filled_eV": -9.85}}, "mechanism": "associative: the centre takes a new group, and the bond breaks afterwards", "lowest_path_found": [{"point": "the reactants' complex", "molecules": "Si₂C₃H₁₆N₄ + OH⁻ + 3 H₂O", "free_energy_at_25_C_kJ_per_mol": {"ωB97M-V": 27.1, "PBE0-D3(BJ)": 24.4, "r²SCAN-D4": 21.4, "LC-ωPBE-D3(BJ)": 29.8, "ωB97M-V in C-PCM": 34.7}, "energy_without_thermal_terms_by_ωB97M-V_kJ_per_mol": -43.4, "centre": "Si6", "centre's_charge": 1.73, "centre's_neighbours": [{"atoms": "Si6–N5", "group": "NH(Si), which leaves", "length_ang": 1.71, "bond_order": 0.8, "charge": -1.19, "hydrogen_bonds_accepted": 0}, {"atoms": "Si6–N7", "group": "NH₂", "length_ang": 1.719, "bond_order": 0.81, "charge": -1.04, "hydrogen_bonds_accepted": 0, "angle_from_the_leaving_atom": 106}, {"atoms": "Si6–N8", "group": "NH₂", "length_ang": 1.737, "bond_order": 0.76, "charge": -1.03, "hydrogen_bonds_accepted": 1, "angle_from_the_leaving_atom": 117}, {"atoms": "Si6–N9", "group": "NH₂", "length_ang": 1.742, "bond_order": 0.76, "charge": -1.02, "hydrogen_bonds_accepted": 1, "angle_from_the_leaving_atom": 105}]}, {"point": "saddle 1", "what": "Between the two ends of its descents, Si6–O10 forms.", "unstable_mode_per_cm": "171i", "that_mode_mostly_changes": ["Si6–O10"], "free_energy_at_25_C_kJ_per_mol": {"ωB97M-V": 71.5, "PBE0-D3(BJ)": 76.4, "r²SCAN-D4": 69.5, "LC-ωPBE-D3(BJ)": 77.8, "ωB97M-V in C-PCM": 74.9}, "energy_without_thermal_terms_by_ωB97M-V_kJ_per_mol": -6.1, "centre": "Si6", "centre's_charge": 1.69, "centre's_neighbours": [{"atoms": "Si6–N5", "group": "NH(Si), which leaves", "length_ang": 1.744, "bond_order": 0.73, "charge": -1.15, "hydrogen_bonds_accepted": 1}, {"atoms": "Si6–N7", "group": "NH₂", "length_ang": 1.77, "bond_order": 0.72, "charge": -1.05, "hydrogen_bonds_accepted": 0, "angle_from_the_leaving_atom": 99}, {"atoms": "Si6–N8", "group": "NH₂", "length_ang": 1.738, "bond_order": 0.8, "charge": -1.04, "hydrogen_bonds_accepted": 0, "angle_from_the_leaving_atom": 123}, {"atoms": "Si6–N9", "group": "NH₂", "length_ang": 1.767, "bond_order": 0.72, "charge": -1.0, "hydrogen_bonds_accepted": 1, "angle_from_the_leaving_atom": 112}, {"atoms": "Si6–O10", "group": "OH", "length_ang": 2.375, "bond_order": 0.21, "charge": -0.92, "hydrogen_bonds_accepted": 2, "angle_from_the_leaving_atom": 80}]}, {"point": "intermediate 1", "what": "an adduct", "molecules": "Si₂C₃H₁₇N₄O⁻ + 3 H₂O", "free_energy_at_25_C_kJ_per_mol": {"ωB97M-V": 47.5, "PBE0-D3(BJ)": 47.9, "r²SCAN-D4": 41.6, "LC-ωPBE-D3(BJ)": 51.1, "ωB97M-V in C-PCM": 55.9}, "energy_without_thermal_terms_by_ωB97M-V_kJ_per_mol": -35.7, "centre": "Si6", "centre's_charge": 1.69, "centre's_neighbours": [{"atoms": "Si6–N5", "group": "NH(Si), which leaves", "length_ang": 1.776, "bond_order": 0.7, "charge": -1.14, "hydrogen_bonds_accepted": 1}, {"atoms": "Si6–N7", "group": "NH₂", "length_ang": 1.789, "bond_order": 0.7, "charge": -1.0, "hydrogen_bonds_accepted": 1, "angle_from_the_leaving_atom": 118}, {"atoms": "Si6–N8", "group": "NH₂", "length_ang": 1.785, "bond_order": 0.7, "charge": -0.98, "hydrogen_bonds_accepted": 1, "angle_from_the_leaving_atom": 122}, {"atoms": "Si6–N9", "group": "NH₂", "length_ang": 1.883, "bond_order": 0.57, "charge": -0.99, "hydrogen_bonds_accepted": 1, "angle_from_the_leaving_atom": 90}, {"atoms": "Si6–O10", "group": "OH", "length_ang": 1.807, "bond_order": 0.52, "charge": -0.97, "hydrogen_bonds_accepted": 0, "angle_from_the_leaving_atom": 92}]}, {"point": "saddle 2", "what": "Between the two ends of its descents, H32 moves from O11 to N5.", "unstable_mode_per_cm": "1108i", "that_mode_mostly_changes": ["N5–H32", "O11–H32"], "free_energy_at_25_C_kJ_per_mol": {"ωB97M-V": 69.0, "PBE0-D3(BJ)": 64.3, "r²SCAN-D4": 56.7, "LC-ωPBE-D3(BJ)": 68.5, "ωB97M-V in C-PCM": 81.7}, "energy_without_thermal_terms_by_ωB97M-V_kJ_per_mol": -11.9, "centre": "Si6", "centre's_charge": 1.69, "centre's_neighbours": [{"atoms": "Si6–N5", "group": "NH(Si), which leaves", "length_ang": 1.968, "bond_order": 0.48, "charge": -1.04, "hydrogen_bonds_accepted": 1}, {"atoms": "Si6–N7", "group": "NH₂", "length_ang": 1.777, "bond_order": 0.72, "charge": -1.01, "hydrogen_bonds_accepted": 1, "angle_from_the_leaving_atom": 88}, {"atoms": "Si6–N8", "group": "NH₂", "length_ang": 1.766, "bond_order": 0.72, "charge": -0.99, "hydrogen_bonds_accepted": 1, "angle_from_the_leaving_atom": 91}, {"atoms": "Si6–N9", "group": "NH₂", "length_ang": 1.773, "bond_order": 0.72, "charge": -1.01, "hydrogen_bonds_accepted": 1, "angle_from_the_leaving_atom": 90}, {"atoms": "Si6–O10", "group": "OH", "length_ang": 1.795, "bond_order": 0.54, "charge": -0.98, "hydrogen_bonds_accepted": 0, "angle_from_the_leaving_atom": 179}], "other_changing_bonds": [{"atoms": "N5–H32", "length_ang": 1.293, "bond_order": 0.44}, {"atoms": "O11–H32", "length_ang": 1.239, "bond_order": 0.42}]}, {"point": "intermediate 2", "what": "an adduct", "molecules": "Si₂C₃H₁₈N₄O + OH⁻ + 2 H₂O", "free_energy_at_25_C_kJ_per_mol": {"ωB97M-V": 48.3, "PBE0-D3(BJ)": 50.9, "r²SCAN-D4": 44.7, "LC-ωPBE-D3(BJ)": 51.1, "ωB97M-V in C-PCM": 61.5}, "energy_without_thermal_terms_by_ωB97M-V_kJ_per_mol": -30.0, "centre": "Si6", "centre's_charge": 1.71, "centre's_neighbours": [{"atoms": "Si6–N5", "group": "NH₂(Si), which leaves", "length_ang": 2.14, "bond_order": 0.34, "charge": -0.95, "hydrogen_bonds_accepted": 0}, {"atoms": "Si6–N7", "group": "NH₂", "length_ang": 1.763, "bond_order": 0.71, "charge": -1.0, "hydrogen_bonds_accepted": 1, "angle_from_the_leaving_atom": 88}, {"atoms": "Si6–N8", "group": "NH₂", "length_ang": 1.742, "bond_order": 0.78, "charge": -1.04, "hydrogen_bonds_accepted": 0, "angle_from_the_leaving_atom": 86}, {"atoms": "Si6–N9", "group": "NH₂", "length_ang": 1.748, "bond_order": 0.77, "charge": -1.05, "hydrogen_bonds_accepted": 0, "angle_from_the_leaving_atom": 85}, {"atoms": "Si6–O10", "group": "OH", "length_ang": 1.756, "bond_order": 0.58, "charge": -0.97, "hydrogen_bonds_accepted": 0, "angle_from_the_leaving_atom": 179}]}, {"point": "saddle 3", "what": "Between the two ends of its descents, Si6–N5 breaks.", "unstable_mode_per_cm": "105i", "that_mode_mostly_changes": ["N5–Si6"], "free_energy_at_25_C_kJ_per_mol": {"ωB97M-V": 47.6, "PBE0-D3(BJ)": 52.1, "r²SCAN-D4": 45.4, "LC-ωPBE-D3(BJ)": 53.6, "ωB97M-V in C-PCM": 59.2}, "energy_without_thermal_terms_by_ωB97M-V_kJ_per_mol": -27.8, "note": "By ωB97M-V, with the thermal terms, it lies under a neighbouring minimum, and so is no barrier from that side.", "centre": "Si6", "centre's_charge": 1.74, "centre's_neighbours": [{"atoms": "Si6–N5", "group": "NH₂(Si), which leaves", "length_ang": 2.443, "bond_order": 0.21, "charge": -0.98, "hydrogen_bonds_accepted": 0}, {"atoms": "Si6–N7", "group": "NH₂", "length_ang": 1.751, "bond_order": 0.72, "charge": -1.01, "hydrogen_bonds_accepted": 1, "angle_from_the_leaving_atom": 84}, {"atoms": "Si6–N8", "group": "NH₂", "length_ang": 1.733, "bond_order": 0.79, "charge": -1.04, "hydrogen_bonds_accepted": 0, "angle_from_the_leaving_atom": 82}, {"atoms": "Si6–N9", "group": "NH₂", "length_ang": 1.736, "bond_order": 0.78, "charge": -1.05, "hydrogen_bonds_accepted": 0, "angle_from_the_leaving_atom": 80}, {"atoms": "Si6–O10", "group": "OH", "length_ang": 1.716, "bond_order": 0.64, "charge": -0.95, "hydrogen_bonds_accepted": 0, "angle_from_the_leaving_atom": 179}], "other_imaginary_modes_counted_as_real_per_cm": ["58i"]}, {"point": "the products' complex", "molecules": "SiC₃H₁₁N + SiH₆N₃O⁻ + 3 H₂O", "free_energy_at_25_C_kJ_per_mol": {"ωB97M-V": -13.6, "PBE0-D3(BJ)": -16.4, "r²SCAN-D4": -22.7, "LC-ωPBE-D3(BJ)": -7.2, "ωB97M-V in C-PCM": -8.2}, "energy_without_thermal_terms_by_ωB97M-V_kJ_per_mol": -87.7, "centre": "Si6", "centre's_charge": 1.74, "centre's_neighbours": [{"atoms": "Si6–N5", "group": "NH₂(Si), which leaves", "length_ang": 4.057, "bond_order": 0, "charge": -1.01, "hydrogen_bonds_accepted": 1}, {"atoms": "Si6–N7", "group": "NH₂", "length_ang": 1.732, "bond_order": 0.77, "charge": -1.06, "hydrogen_bonds_accepted": 0}, {"atoms": "Si6–N8", "group": "NH₂", "length_ang": 1.761, "bond_order": 0.7, "charge": -1.02, "hydrogen_bonds_accepted": 1}, {"atoms": "Si6–N9", "group": "NH₂", "length_ang": 1.744, "bond_order": 0.74, "charge": -1.04, "hydrogen_bonds_accepted": 1}, {"atoms": "Si6–O12", "group": "O", "length_ang": 1.603, "bond_order": 0.94, "charge": -1.1, "hydrogen_bonds_accepted": 2}]}], "barrier": {"at_25_C_kJ_per_mol": {"ωB97M-V": 71.5, "PBE0-D3(BJ)": 76.4, "r²SCAN-D4": 69.5, "LC-ωPBE-D3(BJ)": 77.8, "ωB97M-V in C-PCM": 81.7}, "range_over_the_methods_kJ_per_mol": 12.2, "that_range_as_percent_of_ωB97M-V's_barrier": 17, "by_ωB97M-V_it_runs": "from the separate reactants to saddle 1", "its_parts_by_ωB97M-V_kJ_per_mol": {"energy_in_a_vacuum": -58.2, "the_continuum": 52.1, "zero_point_energy": 16.9, "thermal_enthalpy": -4.8, "minus_T_times_entropy": 65.5}, "the_same_rise_by_the_structures'_B3LYP-D4_kJ_per_mol": 85.9}, "rates": [{"celsius": 25, "barrier_by_ωB97M-V_kJ_per_mol": 71.5, "log10_of_the_rate_per_second_with_1_mol_per_L_of_etchant": {"ωB97M-V": 0.3, "PBE0-D3(BJ)": -0.6, "r²SCAN-D4": 0.6, "LC-ωPBE-D3(BJ)": -0.8, "ωB97M-V in C-PCM": -1.5}, "log10_of_the_dilute_rate_constant_from_the_separate_reactants_by_ωB97M-V_L_per_mol_s": 0.3}, {"celsius": 80, "barrier_by_ωB97M-V_kJ_per_mol": 83.4, "log10_of_the_rate_per_second_with_1_mol_per_L_of_etchant": {"ωB97M-V": 0.5, "PBE0-D3(BJ)": -0.2, "r²SCAN-D4": 0.8, "LC-ωPBE-D3(BJ)": -0.4, "ωB97M-V in C-PCM": -1.1}}], "net_reaction": {"about": "That bond's reaction with the neutral reagent, between separate molecules in the continuum with no explicit water, each at 1 mol/L but for water, which is pure. Against eight measured equilibria, ωB97M-V's net reactions are 28 kJ/mol (109%) too favourable for the four in which HF replaces a borate's OH, and 6 (47%) off on average for the rest.", "smiles": "C[Si](C)(C)N[Si](N)(N)N + O >> C[Si](C)(C)N + N[Si](N)(N)O", "free_energy_at_25_C_kJ_per_mol": {"ωB97M-V": -42.0, "PBE0-D3(BJ)": -38.6, "r²SCAN-D4": -45.1, "LC-ωPBE-D3(BJ)": -37.1, "CCSD(T)": -41.1, "ωB97M-V in C-PCM": -47.4}, "energy_without_thermal_terms_by_ωB97M-V_kJ_per_mol": -22.6}, "other_saddles_or_held_points": {"about": "These are the structures' own B3LYP-D4 energies, with no thermal terms, above the reactants' complex. None is on the paths above.", "list": [{"between": ["an adduct", "an adduct"], "is_a_saddle": true, "energy_kJ_per_mol": 27.8, "changing_bonds_ang": ["O–H 1.17", "O–H 1.26"]}, {"between": ["the products' complex", "an adduct"], "is_a_saddle": true, "energy_kJ_per_mol": 31.2, "changing_bonds_ang": ["N–Si 2.40"]}, {"between": ["an adduct", "a side reaction's product"], "is_a_saddle": true, "energy_kJ_per_mol": 33.1, "changing_bonds_ang": ["Si–N 2.09", "N–H 1.24", "O–H 1.28"]}, {"between": ["intermediate 1", "an adduct"], "is_a_saddle": true, "energy_kJ_per_mol": 34.6, "changing_bonds_ang": ["N–H 1.35", "O–H 1.18"]}, {"between": ["an adduct", "an adduct"], "is_a_saddle": true, "energy_kJ_per_mol": 46.0, "changing_bonds_ang": ["O–H 1.14", "O–H 1.30"]}, {"between": ["an adduct", "a side reaction's product"], "is_a_saddle": true, "energy_kJ_per_mol": 46.9, "changing_bonds_ang": ["N–H 1.24", "Si–N 2.09", "O–H 1.02", "O–H 1.30"]}]}, "starts_in_the_search": 8835, "series": ["Si(NH₂)₃ bound to N, in which what changes is the group that leaves", "Si(NH₂)₃–NHSi(CH₃)₃ with each etchant"], "structures_ang": {"the separate cluster": ["C 1.235 0.379 2.155", "Si -0.045 -0.573 1.170", "C -0.104 -2.341 1.786", "C -1.716 0.245 1.397", "N 0.370 -0.636 -0.523", "Si 0.193 0.530 -1.779", "N 1.139 -0.093 -3.084", "N 0.550 2.041 -1.030", "N -1.343 0.819 -2.511", "H 0.979 0.383 3.228", "H 2.234 -0.076 2.045", "H 1.301 1.427 1.822", "H -0.340 -2.372 2.862", "H -0.872 -2.925 1.252", "H 0.867 -2.844 1.640", "H -1.987 0.292 2.465", "H -1.710 1.275 1.005", "H -2.504 -0.315 0.868", "H 0.616 -1.569 -0.855", "H 1.123 0.389 -3.980", "H 2.072 -0.453 -2.896", "H 0.415 2.905 -1.552", "H 1.350 2.121 -0.409", "H -2.069 1.285 -1.971", "H -1.752 0.103 -3.107"], "the reactants' complex": ["C -2.379 -1.401 2.086", "Si -0.769 -0.522 1.696", "C -0.713 1.101 2.629", "C 0.655 -1.617 2.228", "N -0.652 -0.154 -0.003", "Si -0.136 -1.118 -1.317", "N -0.764 -2.691 -1.021", "N 1.575 -1.343 -1.518", "N -0.586 -0.219 -2.739", "O 1.523 2.838 -0.482", "O 2.922 0.664 0.119", "O -1.059 2.911 -0.459", "O 1.243 2.011 -3.010", "H -2.451 -2.357 1.541", "H -3.245 -0.782 1.796", "H -2.462 -1.620 3.164", "H 0.225 1.643 2.428", "H -1.552 1.755 2.342", "H -0.780 0.924 3.716", "H 0.663 -2.562 1.662", "H 1.622 -1.115 2.066", "H 0.572 -1.865 3.300", "H -0.793 0.838 -0.220", "H -1.719 -2.811 -0.692", "H -0.474 -3.480 -1.594", "H 1.989 -2.222 -1.214", "H 2.006 -1.042 -2.391", "H -1.529 0.170 -2.751", "H -0.412 -0.670 -3.638", "H -0.036 2.936 -0.462", "H 2.417 1.510 -0.087", "H 2.455 -0.031 -0.399", "H 1.971 3.691 -0.403", "H -1.309 3.014 -1.389", "H 0.604 1.266 -2.909", "H 1.380 2.351 -2.075"], "saddle 1": ["C -0.132 -1.273 2.813", "Si -0.775 0.034 1.633", "C -2.643 -0.104 1.545", "C -0.322 1.732 2.292", "N -0.204 -0.223 0.009", "Si 1.339 0.159 -0.710", "N 2.389 -0.193 0.670", "N 1.867 1.792 -0.983", "N 1.862 -1.063 -1.874", "O -0.111 0.691 -2.515", "O -1.418 -1.520 -3.069", "O 0.088 -3.004 -0.966", "O -1.589 2.595 -1.562", "H -0.376 -2.285 2.446", "H -0.596 -1.153 3.807", "H 0.959 -1.211 2.941", "H -3.065 0.651 0.861", "H -2.951 -1.099 1.180", "H -3.098 0.047 2.538", "H -0.718 2.524 1.634", "H -0.741 1.888 3.300", "H 0.771 1.859 2.353", "H -0.963 -0.145 -0.665", "H 3.381 -0.005 0.534", "H 2.302 -1.123 1.077", "H 1.298 2.401 -1.562", "H 2.206 2.296 -0.165", "H 1.646 -0.895 -2.854", "H 2.847 -1.315 -1.787", "H 0.409 0.997 -3.272", "H -1.032 -2.150 -2.433", "H -0.910 -0.662 -2.888", "H 0.825 -2.471 -1.384", "H -0.259 -2.321 -0.355", "H -1.296 2.695 -0.645", "H -0.993 1.855 -1.943"], "intermediate 1": ["C 1.284 -1.850 2.216", "Si 1.608 -0.227 1.328", "C 3.045 -0.461 0.141", "C 2.111 1.039 2.621", "N 0.186 0.413 0.559", "Si -0.569 0.002 -0.996", "N -2.264 -0.568 -0.965", "N 0.329 0.083 -2.537", "N -1.200 1.767 -1.169", "O -0.008 -1.711 -0.875", "O -2.322 -0.482 1.830", "O -2.798 2.346 0.940", "O -1.524 -0.533 -4.488", "H 1.034 -2.668 1.522", "H 2.180 -2.156 2.783", "H 0.452 -1.747 2.933", "H 2.815 -1.211 -0.631", "H 3.287 0.487 -0.369", "H 3.947 -0.794 0.683", "H 3.010 0.709 3.169", "H 2.339 2.015 2.159", "H 1.306 1.196 3.359", "H 0.027 1.384 0.825", "H -2.987 0.063 -1.307", "H -2.437 -1.503 -1.328", "H 1.086 -0.589 -2.651", "H 0.661 1.006 -2.813", "H -0.441 2.452 -1.195", "H -1.721 1.912 -2.037", "H -0.374 -2.159 -0.102", "H -1.380 -0.210 1.764", "H -2.504 -0.612 0.855", "H -2.202 2.155 0.129", "H -2.788 1.497 1.419", "H -0.850 -0.316 -3.770", "H -2.337 -0.730 -3.998"], "saddle 2": ["C -2.763 -0.612 -0.394", "Si -1.114 -0.538 -1.280", "C -1.343 0.325 -2.926", "C -0.514 -2.288 -1.577", "N 0.021 0.439 -0.334", "Si 1.269 -0.161 1.065", "N 1.615 1.549 1.403", "N -0.036 -1.000 1.907", "N 2.307 -0.889 -0.175", "O 2.386 -0.686 2.368", "O -1.273 2.414 0.576", "O -1.665 1.098 2.920", "O 3.715 1.588 -0.494", "H -2.708 -1.113 0.585", "H -3.173 0.397 -0.232", "H -3.481 -1.175 -1.013", "H -2.054 -0.227 -3.564", "H -0.387 0.398 -3.470", "H -1.733 1.346 -2.786", "H 0.397 -2.313 -2.196", "H -0.302 -2.817 -0.634", "H -1.296 -2.852 -2.113", "H -1.088 0.326 2.678", "H 1.968 1.746 2.338", "H 0.899 2.234 1.173", "H 0.266 -1.663 2.618", "H -0.782 -1.429 1.367", "H 2.922 -1.638 0.138", "H 1.904 -1.144 -1.072", "H 0.626 0.922 -1.007", "H 3.053 1.840 0.203", "H -0.668 1.432 0.124", "H 3.442 0.644 -0.597", "H -1.610 1.654 2.097", "H 3.271 -0.311 2.273", "H -2.070 2.505 0.034"], "intermediate 2": ["C -2.310 -0.253 -0.556", "Si -0.651 -0.533 -1.361", "C -0.550 0.385 -2.985", "C -0.359 -2.354 -1.643", "N 0.613 0.152 -0.282", "Si 1.626 -0.779 1.357", "N 0.047 -1.265 1.972", "N 2.491 -1.696 0.155", "N 2.198 0.835 1.712", "O 2.446 -1.522 2.721", "O -0.468 2.642 0.666", "O -1.257 1.161 2.725", "O -2.133 3.612 -1.044", "H -2.429 -0.813 0.384", "H -2.473 0.814 -0.342", "H -3.103 -0.587 -1.246", "H -1.309 0.011 -3.691", "H 0.441 0.253 -3.450", "H -0.718 1.466 -2.843", "H 0.591 -2.543 -2.170", "H -0.350 -2.923 -0.700", "H -1.174 -2.750 -2.273", "H -0.806 0.300 2.528", "H 0.093 -1.939 2.736", "H -0.652 -1.593 1.312", "H 2.947 -2.554 0.453", "H 2.188 -1.773 -0.810", "H 1.682 1.651 1.395", "H 2.536 0.993 2.658", "H 1.407 0.441 -0.862", "H -1.959 3.138 -1.869", "H 0.235 1.057 0.088", "H -1.454 3.231 -0.372", "H -0.962 1.757 1.968", "H 3.394 -1.337 2.744", "H 0.180 3.314 0.923"], "saddle 3": ["C -2.330 -0.257 -0.597", "Si -0.683 -0.505 -1.444", "C -0.678 0.362 -3.104", "C -0.346 -2.325 -1.703", "N 0.571 0.189 -0.403", "Si 1.707 -0.829 1.505", "N 0.092 -1.285 2.005", "N 2.529 -1.702 0.253", "N 2.175 0.827 1.735", "O 2.502 -1.520 2.860", "O -0.366 2.719 0.753", "O -1.250 1.150 2.697", "O -2.044 3.612 -0.987", "H -2.395 -0.794 0.361", "H -2.516 0.811 -0.402", "H -3.139 -0.629 -1.247", "H -1.450 -0.058 -3.771", "H 0.299 0.247 -3.603", "H -0.875 1.441 -2.992", "H 0.619 -2.490 -2.211", "H -0.331 -2.879 -0.751", "H -1.135 -2.761 -2.339", "H -0.787 0.296 2.508", "H 0.080 -1.963 2.768", "H -0.548 -1.610 1.286", "H 2.924 -2.601 0.523", "H 2.167 -1.751 -0.692", "H 1.569 1.572 1.399", "H 2.484 1.051 2.680", "H 1.411 0.414 -0.943", "H -1.922 3.051 -1.767", "H 0.249 1.095 -0.014", "H -1.360 3.264 -0.302", "H -0.910 1.774 1.982", "H 3.449 -1.331 2.914", "H 0.238 3.416 1.045"], "the products' complex": ["C -4.213 -0.144 -1.032", "Si -2.750 -1.018 -0.247", "C -1.502 -1.452 -1.570", "C -3.356 -2.545 0.648", "N -1.919 -0.024 0.926", "Si 1.736 1.511 0.064", "N 1.672 0.580 -1.395", "N 3.073 2.606 -0.271", "N 0.148 2.229 0.139", "O 5.301 0.870 -0.468", "O 4.151 -0.725 1.556", "O 2.042 0.782 1.458", "O 0.388 -1.246 2.040", "H -4.956 0.145 -0.269", "H -3.892 0.772 -1.555", "H -4.719 -0.795 -1.765", "H -1.183 -0.549 -2.117", "H -1.939 -2.149 -2.304", "H -0.607 -1.927 -1.137", "H -4.031 -2.271 1.477", "H -2.515 -3.118 1.072", "H -3.915 -3.208 -0.034", "H -1.338 0.746 0.565", "H 0.904 -0.076 -1.517", "H 2.536 0.160 -1.734", "H 3.346 3.206 0.509", "H 2.973 3.195 -1.099", "H -0.158 2.773 -0.667", "H -0.081 2.744 0.988", "H 4.553 1.527 -0.462", "H 3.869 -1.600 1.254", "H 5.017 0.221 0.214", "H -2.484 0.331 1.699", "H 3.309 -0.147 1.517", "H 1.020 -0.498 1.832", "H -0.475 -0.908 1.684"]}, "run_times": ["search by a learned potential (OrbMol-v2) plus a model of solvation (36 atoms): 1,021 s on 32 vCPUs (AMD EPYC).", "convergence of saddles, with the descents to their ends, by B3LYP-D4 in C-PCM water, in PySCF, 9 runs (36 atoms): 687 to 3,608 s each on 16 vCPUs (AMD EPYC, Intel Xeon).", "relaxation of the lowest candidates by B3LYP-D4 in C-PCM water, in PySCF, 6 runs (36 atoms): 61 to 707 s each on 16 vCPUs (AMD EPYC, Intel Xeon).", "vibrations by B3LYP-D4 in C-PCM water, in PySCF, 7 runs (36 atoms): 1,056 to 1,547 s each on 32 vCPUs (AMD EPYC, Intel Xeon).", "search by a learned potential (OrbMol-v2) plus a model of solvation, 4 runs (11 to 25 atoms): 29 to 501 s each on 16 vCPUs (AMD EPYC).", "relaxation of the lowest candidates by B3LYP-D4 in C-PCM water, in PySCF (25 atoms): 354 s on 8 vCPUs (AMD EPYC).", "vibrations by B3LYP-D4 in C-PCM water, in PySCF (25 atoms): 541 s on 16 vCPUs (Intel Xeon).", "relaxation of the lowest candidates by B3LYP-D4 in C-PCM water, in PySCF, 4 runs (3 to 16 atoms): 17 to 146 s each on 4 vCPUs (AMD EPYC).", "vibrations by B3LYP-D4 in C-PCM water, in PySCF, 4 runs (3 to 16 atoms): 7 to 258 s each on 4 vCPUs (AMD EPYC).", "search by a learned potential (OrbMol-v2) plus a model of solvation (3 atoms): 10 s on 4 vCPUs (AMD EPYC).", "def2-TZVPD single points in PySCF, in four functionals in SMD water, and in ωB97M-V also in C-PCM and a vacuum, 7 runs (36 atoms): 995 to 1,301 s each on 8 vCPUs (AMD EPYC, Intel Xeon).", "def2-TZVPD single points in PySCF, in four functionals in SMD water, and in ωB97M-V also in C-PCM and a vacuum, 5 runs (3 to 25 atoms): 18 to 712 s each on 4 vCPUs (AMD EPYC)."]}